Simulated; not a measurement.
{"formula": "MnSnTe2", "space_group": "R-3m", "property": "Mössbauer parameters", "of": {"nucleus": "119Sn"}, "method": {"name": "r²SCAN+rVV10", "program": "dft", "known_error": "In our tests its isomer shifts missed 27 measured ones by 0.12 mm/s on average, and its splittings were typically a quarter off, and too large for tin(II)."}, "notes": ["The parameters are for atoms at rest. Velocities are for the γ ray of 23.87 keV. The splitting has the sign of eQVzz, for the excited level's tabulated quadrupole moment Q of −132 mb (Stone, IAEA, INDC(NDS)-0833, 2021).", "The hyperfine field rests on the calculated magnetic order, leaves out its orbital and dipolar parts, and isn't given as a value. At Sb in Pd₂MnSb it was 15% too large (Phys. Rev. C 13, OSTI 7362589).", "The isomer shift is against CaSnO₃ or SnO₂, from the density at the nucleus by a straight line that is fitted to the measured shifts of 27 sites. How well it ranks similar crystals hasn't been tested.", "Spin–orbit coupling is left out, which can move the gradients at and beside Sn and Te. In our tests it moved some heavy elements' by next to nothing, and Bi's in Bi₂Se₃ by over half.", "The gradients are those of the magnetic state, whose order, uneven filling of the orbitals or slight distortion can give a site a gradient or an asymmetry that the structure's symmetry forbids.", "The remaining notes are on the crystal's structure and ground state.", "r²SCAN+rVV10 can give a metal moments that are too large, or that the real one lacks, and can choose the wrong order."], "caution": "The crystal's structure or ground state is in some doubt; see the notes after the results.", "values": {"sites": {"Sn": {"isomer_shift_mm_per_s": 3.61, "quadrupole_splitting_mm_per_s": 0.02, "Vzz_1e21_V_per_m2": -0.2, "asymmetry": 0, "Vzz_axis": "along c", "contact_hyperfine_field_T": null}}}, "structure": {"cell": {"a": 4.279, "c": 21.269}, "sites": [["Mn", "3a", 0, 0, 0], ["Sn", "3b", 0, 0, 0.5], ["Te", "6c", 0, 0, 0.2588]], "relaxed_in": "r²SCAN+rVV10", "starting_structure": "a calculated one from the Alexandria database"}, "ground_state": {"method": "r²SCAN+rVV10", "program": "dft", "energy_above_hull_meV_per_atom": 54, "magnetic_order": "antiferromagnetic"}, "notes_on_the_results": {"notes": ["At Sn the calculation gives a contact hyperfine field of zero.", "By Löwdin's projections, Sn's valence shell holds 1.91 s and 1.90 p electrons, of which the p orbital along the axis of Vzz holds 0.64 electrons, and the two across it 0.63 each on average. These counts move charge from anions to cations, so they compare only between sites with like neighbours, and to about 0.03 electron. In our tests an imbalance of under 0.2 electron followed the gradient poorly. In a few test crystals an s electron was worth about +3.6 mm/s of shift, and a p electron −0.4.", "The remaining notes are on the crystal's structure and ground state.", "A non-collinear magnetic order, of which none was calculated, is likely to be lower."]}, "run_times": {"this_property": ["r²SCAN+rVV10 single point with electric field gradients, 2 runs (8 atoms, spin-polarised): 20 s (1,024 k-points) and 35 s (2,000 k-points) on 16 vCPUs (AMD EPYC).", "r²SCAN+rVV10 single point (8 atoms, 1,024 k-points, spin-polarised): 36 s on 16 vCPUs (AMD EPYC).", "Together these used 24 vCPU-minutes."]}}